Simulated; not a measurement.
{"formula": "Ca2BiVO6", "space_group": "Cmc2_1", "property": "point defect", "of": {"defect": "F on O's site", "site": ["O", "8b", 0.1525, 0.496, 0.7532]}, "method": {"name": "r²SCAN supercell at one k-point, searched from several starting structures in PBEsol, corrected for its size, and set against HSE06's band edges", "program": "VASP 6.6.1, with our DFT code for the band edges and the permittivity, and pydefect 0.10.1 for the correction", "known_error": "Twenty donors' levels were 0.15 eV from measured ones on average, but the seven deeper than 0.1 eV were 0.4 off and the worst 1.4; formation energies were 0.5 eV off for Schottky and Frenkel pairs, nearly all in halides, and a like calculation of neutral oxygen vacancies was 0.8 eV off."}, "notes": ["Only the nearest neighbours are listed, so longer bonds may be left out. In such a compound of Bi and V, HSE06's gap may be too wide as well as too narrow, and the levels' depths err with it. The edges' error also passes into the formation energies of charged states, and of those with a shallow or localised carrier."], "caution": "Some of these results are doubtful; see the notes after them.", "structure": {"cell": {"a": 8.877, "b": 11.937, "c": 5.545}, "sites": [["Ca", "8b", 0.1965, 0.1064, 0], ["Bi", "4a", 0, 0.4099, 0.0139], ["V", "4a", 0, 0.1836, 0.4523], ["O", "4a", 0, 0.0534, 0.3216], ["O", "4a", 0, 0.1825, 0.7621], ["O", "8b", 0.1525, 0.496, 0.7532], ["O", "8b", 0.1559, 0.2475, 0.3343]], "relaxed_in": "r²SCAN", "starting_structure": "a calculated one from the Materials Project"}, "values": {"host_band_gap_eV": 4.2, "stable_charges": [1, 0], "further_charges_may_be_stable": true, "transition_levels": [{"charges": "+1/0", "above_valence_band_eV": 2.97, "below_conduction_band_eV": 1.23, "kind": "electron localised at the defect"}], "formation_energy_with_fermi_level_at_valence_band_top_eV": {"+1": -1.56, "0": 1.41}, "formation_energy_with_fermi_level_in_mid_gap_eV": 0.54, "growth_for_these_energies": {"favours_the_defect": "most", "chemical_potentials_from_elements_at_0_K_eV": {"F": -4.04, "O": -2.19}, "in_equilibrium_with": ["elemental Bi", "solid CaBiVO₅ from the Materials Project", "solid CaF₂ from the Materials Project", "solid Ca₅V₃O₁₂F from the Materials Project"]}, "unpaired_electrons": {"+1": 0, "0": 1}, "capture_of_a_carrier": {"charge_before": 0, "captures": "hole", "zero_phonon_line_eV": 2.97, "relaxation_energy_eV": 0.94, "mean_phonon_energy_meV": 77, "huang_rhys_factor": 12.2, "classical_barrier_to_nonradiative_capture_eV": 1.09, "emission_peak_if_radiative_eV": 2.03, "emission_width_at_300_K_eV": 0.67}}, "ground_state": {"method": "r²SCAN", "program": "our DFT code", "energy_above_hull_meV_per_atom": 0, "magnetic_order": "none"}, "notes_on_the_results": {"notes": ["Charges from +1 to −1 were calculated, in a supercell of 80 atoms whose images lie 10.5 Å apart. There, at one mean-value k-point, away from Γ, VASP relaxed twelve defect structures with PBEsol, and then, with r²SCAN, the best at each charge that the defect held. A relaxation stops, often at its first step in the second functional, once it is predicted to gain under 4 meV more in the first or 8 meV in the second, and that gain is counted. One that runs out of steps may have up to 50 meV left. The size correction (after Kumagai and Oba) uses a static permittivity of 9.9 to 15.7 by axis. Of three sites it is on the one that is lowest at a charge of +1, by 0.98 and 1.06 eV in PBEsol. Its other charges were started only there, and on another site its levels may differ. Of the four sites that O has, only three were calculated.", "Aligned by the mean electrostatic potential, HSE06's valence-band top lies 0.43 eV below r²SCAN's, and its conduction-band bottom 0.55 eV above r²SCAN's, whose gap is 3.22 eV with the supercell's settings. These values leave out spin–orbit coupling, which hardly changes the ground state's gap. Unless it is said below, a deep level stays put while those edges move, so its depth changes by that edge's shift.", "At the level (+1/0) the electron is localised on a single V (one with 4 O neighbours). Its energy is taken from the orbital that it fills, in the distorted cell with that orbital empty, since r²SCAN would spread it out, and moves with the conduction-band bottom from r²SCAN to HSE06. It isn't known whether the defect can turn negative, since no starting structure put a second electron into the first one's distortion.", "At a charge of +1, it has 2 Ca at 2.29 Å, 2 Bi at 2.47 to 2.52 Å and 3 O at 2.74 Å, where O had 2 Bi at 2.20 to 2.23 Å, 2 Ca at 2.29 to 2.32 Å and 3 O at 2.71 to 2.77 Å. At a charge of 0 the defect has the localised electron. 79% of its orbital is on one V, with 6% on one O nearby. The V's 4 bonds to O, of 1.72 Å, lengthen by between 0.05 and 0.09 Å.", "At a charge of 0 the defect can capture a hole from the valence-band top, which frees 2.97 eV. The atoms then move, by 2.1 amu^½ Å in mass-weighted distance, and give 0.94 eV to phonons, so the emission peaks at 2.03 eV. Of that relaxation, 0.27 eV is the correction for the cell's size, mostly for the ions' polarisation beyond it. The motion and its forces are only those within the cell. By the forces that set off that motion, the phonons' mean energy is 77 meV, and so the Huang–Rhys factor is 12. That makes the band 0.64 eV wide at half its height in the cold, and 0.67 eV at 300 K. The two states' parabolas cross 1.1 eV up, which is the classical barrier to capture without light. Any error in HSE06's gap passes into these energies. Stiff modes rule the phonons' mean energy, so the Huang–Rhys factor is a lower bound. The hole is taken from its band's edge, though by this method it first traps itself in this crystal, by 0.37 eV, which would lower the zero-phonon line by as much. In our tests in GaN, this method's emission peaks were 0.15 to 0.9 eV too low.", "At a charge of −1 the extra electrons spread widely from each of the search's usual starting structures that settled in PBEsol, whose conduction band lies too low. So four distorted starting structures were relaxed again at a k-point where that band lies 0.07 eV higher. None gave a settled structure with those electrons localised in the gap. A DX centre isn't ruled out.", "By this method an electron also traps itself in the perfect crystal, by 0.94 eV, so no more than the rest of its depth binds it to the defect.", "F₂ and O₂ are taken as no richer than at 1000 K and 1 bar, and all else is at 0 K. With the Fermi level less than 1.56 eV above the valence-band top its energy is below zero, so it would form until it had pushed the Fermi level back.", "The remaining notes are on the crystal's structure and ground state.", "Without spin–orbit coupling, a wide gap in r²SCAN of an oxide of Bi is typically within about 10% of the measured edge of absorption."]}, "run_times": {"this_property": ["Our DFT code, r²SCAN single point (20 atoms, 36 k-points): 10 s on 4 vCPUs (AMD EPYC 9R45).", "Our DFT code, HSE06 single point with band energies (20 atoms, 36 k-points, bands at 4 k-points): 1.8 min on 16 vCPUs (AMD EPYC).", "Our DFT code, r²SCAN single point with band energies (20 atoms, 64 k-points, bands at 4 k-points): 21 s on 4 vCPUs (Intel Xeon 6975P-C).", "Our DFT code, r²SCAN DFPT Γ-point phonons, permittivity and Born charges with their ground state (20 atoms, 36 k-points, further k-points of its own for the field's response): 6 s on one H100 GPU.", "pydefect, finite-size charge corrections, 18 runs: 2 to 4 s each on 4 vCPUs (AMD EPYC), summing to 46 s.", "Its runs, timed or not, include those on the perfect crystal, and any on an element, but not those behind its hull of competing phases."]}}